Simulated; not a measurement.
{"formula": "Rb2Sb4S7", "space_group": "P-1", "property": "band gap", "method": {"name": "HSE06, without phonons or spin–orbit coupling, but for the values that name the coupling", "program": "dft", "known_error": "In our tests on 150 semiconductors to which it gave 1 to 4 eV, HSE06 missed the measured gap by 0.3 eV on average, and was up to about 1 eV too narrow in ionic ones."}, "notes": ["HSE06's band edges were sought on its k-mesh, at points where the ground state's bands lie at or near their edges, and where its own levels pointed to a narrower gap. So a place that symmetry doesn't fix is usually taken from those bands, and is only rough.", "The change that spin–orbit coupling makes to the gap is from HSE06 made self-consistent with it.", "Coordinates of k are in the reciprocal axes of the conventional cell."], "caution": "The crystal's structure or ground state is in some doubt; see the notes after the results.", "structure": {"cell": {"a": 7.879, "b": 9.524, "c": 11.21, "alpha": 83.46, "beta": 84.52, "gamma": 70.67}, "sites": [["Rb", "2i", 0.1183, 0.216, 0.4504], ["Rb", "2i", 0.2333, 0.7986, 0.8772], ["Sb", "2i", -0.014, 0.3047, 0.7675], ["Sb", "2i", 0.2392, 0.3417, 0.0379], ["Sb", "2i", 0.3553, 0.9157, 0.1713], ["Sb", "2i", 0.4607, 0.4752, 0.662], ["S", "2i", 0.0366, 0.5552, 0.8379], ["S", "2i", 0.0682, 0.9473, 0.2857], ["S", "2i", 0.1372, 0.1546, 0.9482], ["S", "2i", 0.2741, 0.5248, 0.4674], ["S", "2i", 0.3215, 0.6042, 0.1445], ["S", "2i", 0.3879, 0.1554, 0.2121], ["S", "2i", 0.453, 0.2177, 0.6617]], "relaxed_in": "r²SCAN+rVV10", "starting_structure": "a calculated one from the Materials Project"}, "values": {"band_gap_eV": 2.75, "gap_type": "indirect, but nearly direct", "valence_top_at": "zone-boundary point k = (0, 0.5, 0.5)", "conduction_bottom_at": "near k = (0.45, 0.28, 0.49)", "least_direct_gap_eV": 2.77, "least_direct_gap_at": "near k = (0.48, 0.39, 0.49)", "band_gap_with_spin_orbit_eV": 2.71, "gap_type_with_spin_orbit": "direct, or nearly so", "least_direct_gap_with_spin_orbit_eV": 2.71}, "ground_state": {"method": "r²SCAN+rVV10", "program": "dft", "energy_above_hull_meV_per_atom": 14, "band_gap_eV": 2.22, "band_gap_with_spin_orbit_eV": 2.19, "magnetic_order": "none"}, "notes_on_the_results": {"notes": ["The remaining notes are on the crystal's structure and ground state.", "The crystal lies 14 meV per atom above another structure of this formula, one built by analogy with a form of K₂Sb₄S₇, in space group C2/c."]}, "run_times": {"this_property": ["HSE06 single point with band energies, 2 runs (26 atoms): 40 s (8 k-points, bands at 3 k-points) and 85 s (12 k-points, bands at 9 k-points) on 32 vCPUs.", "HSE06+SOC single point with band energies (26 atoms, 8 k-points, bands at 3 k-points): 14 min on 8 vCPUs (Intel Xeon).", "Together these used 3.0 vCPU-hours."]}}